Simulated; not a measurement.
{"formula": "PtRhF6", "space_group": "P-1", "property": "electric field gradients and quadrupole couplings", "method": {"name": "r²SCAN", "program": "dft", "known_error": "In our tests on 74 crystals, none a known magnet or with a U, 83 quadrupole couplings lay typically 10% from the measured ones, but small ones can be far off, and in four salts with nearly degenerate d orbitals Fe's Mössbauer splittings were mostly 1.6 to 3 times too large."}, "notes": ["The gradients are for atoms at rest. Vzz is the tensor's principal value of largest size. A site's number counts its element's sites in the structure's order.", "Spin–orbit coupling is left out, which can move the gradients at and beside Pt. In our tests it moved some heavy elements' by next to nothing, and Bi's in Bi₂Se₃ by over half.", "The gradients are those of the magnetic state, whose order, uneven filling of the orbitals or slight distortion can give a site a gradient or an asymmetry that the structure's symmetry forbids. Where it makes a site's atoms differ, the largest is given.", "The remaining notes are on the crystal's structure and ground state.", "The magnetic orders were compared without spin–orbit coupling, which is strong on Pt, and can change which is lowest.", "r²SCAN can choose the wrong magnetic order, or give one to a crystal that really has none."], "caution": "The crystal's structure or ground state is in some doubt; see the notes after the results.", "values": {"sites": {"Pt": {"Vzz_1e21_V_per_m2": null}, "Rh": {"Vzz_1e21_V_per_m2": -8.52, "asymmetry": 0.16}, "F1": {"Vzz_1e21_V_per_m2": 19.8, "asymmetry": 0.63, "Vzz_axis": "at 19° to its shortest bond (to Pt)"}, "F2": {"Vzz_1e21_V_per_m2": 19.5, "asymmetry": 0.66, "Vzz_axis": "at 31° to its shortest bond (to Rh)"}, "F3": {"Vzz_1e21_V_per_m2": 18.7, "asymmetry": 0.46, "Vzz_axis": "at 16° to its shortest bond (to Rh)"}}}, "structure": {"cell": {"a": 4.894, "b": 4.965, "c": 5.338, "alpha": 65.05, "beta": 89.81, "gamma": 60.94}, "sites": [["Pt", "1a", 0, 0, 0], ["Rh", "1f", 0.5, 0, 0.5], ["F", "2i", 0.0896, 0.165, 0.2525], ["F", "2i", 0.2473, 0.1705, 0.7502], ["F", "2i", 0.4338, 0.4654, 0.2641]], "relaxed_in": "r²SCAN", "starting_structure": "a calculated one from the Alexandria database"}, "ground_state": {"method": "r²SCAN", "program": "dft", "energy_above_hull_meV_per_atom": 36, "magnetic_order": "antiferromagnetic", "kind_of_order_is_decided_in_this_method": false}, "notes_on_the_results": {"notes": ["In 10²¹ V/m², Vzz comes out as −25.5 (asymmetry 0.13) at Pt. That isn't given as a value, since it's what is left of large parts that cancel, on which our codes have disagreed.", "By Löwdin's projections, F1's p orbital along the axis of Vzz holds 1.67 electrons, and the two across it 1.93 each on average; F2's p orbital along the axis of Vzz holds 1.67 electrons, and the two across it 1.93 each on average; F3's p orbital along the axis of Vzz holds 1.69 electrons, and the two across it 1.94 each on average. These counts move charge from anions to cations, so they compare only between sites with like neighbours, and to about 0.03 electron. In our tests such counts followed large changes of a gradient, but not always those of about 10%.", "The remaining notes are on the crystal's structure and ground state.", "The crystal's relaxation began in space group R-3 with 8 atoms in the primitive cell, and didn't keep that symmetry.", "The magnetic order is undecided, since the states that were compared may fill their orbitals differently.", "Against the structure on which the magnetic orders were first compared, the lowest one's relaxation strains the crystal by up to 3.7% and shifts atoms by up to 0.12 Å.", "Without a U, the gap in r²SCAN of a compound with moments on an open d shell can be several times too narrow."]}, "run_times": {"this_property": ["r²SCAN single point with electric field gradients (32 atoms, 256 k-points, spin-polarised): 2.0 min on 16 vCPUs (AMD EPYC).", "r²SCAN single point (32 atoms, 256 k-points, spin-polarised): 3.4 min on 16 vCPUs (AMD EPYC).", "Together these used 87 vCPU-minutes."]}}